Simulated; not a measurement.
{"material": "amorphous Ge₃₀Te₄₃Se₂₇", "family": "infrared chalcogenide glasses", "design": {"base": "Te", "second": "Ge", "second_percent": 30, "third": "Se", "third_percent": 27, "fourth": null, "fourth_percent": 0}, "nominal_atomic_percent": {"Ge": 30.0, "Se": 27.0, "Te": 43.0}, "method": "One cell of this glass, which learned potentials quenched from the melt and DFT then relaxed. One cell's values scatter about the glass's. The melts were cooled under a load, which was chosen to bring six trial glasses near their measured densities. So fast a quench leaves more disorder than a real glass has, and the composition may really crystallise or unmix. VASP then calculated the cells in r²SCAN+rVV10 at one k-point, without spin. A cell counts as relaxed if no force is over 0.15 eV/Å. A learned potential proposes how the ions follow a strain or a field, and directions in which it slides are pinned. That can leave one cell's modulus a fifth too high. The moduli are Voigt's averages, an upper bound. Neighbours are counted within 0.4 Å of the sum of their covalent radii but not across four-membered rings, and their means are over the atoms. The mean bond length averages each kind of bond's median. The formation energy is from the elements' crystals and molecules, whose runs had their own cutoff and k-meshes, with no correction. The electrons' responses are plain r²SCAN's. The spectrum is of independent electrons on a finer mesh, with the empty bands raised by HSE06's shift. Tauc's line is fitted where α is 100,000 to 400,000 per cm. The index is at 1550 nm, from that spectrum alone. The index leaves out the defects' absorption, below the Tauc gap or under 0.25 eV in r²SCAN. A nearly gapless cell's index can be a fifth from the others'.", "check_against_measurements": {"summary": "Against measurements on chalcogenide films and glasses, this method's mean error, and its root-mean-square error in a change, were: density 3% low and 4% (32 cases, and 1 with no value); Young's modulus 14% low and 20% (32 cases); index 7% high and 11% (18 cases); dielectric constant κ 4% high and 24% (8 cases, and 2 with no value); Tauc gap 22% low and 29% (27 cases). Over amorphous materials of all sorts, they were 1% high and 2% for 50 bond lengths, and 1% high and 13% for 53 coordination numbers. Between like materials the Tauc gap did no better than predicting no change. There were too few cases to judge dielectric constant κ. No formation energy or thermal conductivity was compared.", "properties": {"density": {"bar": "met", "least_change_taken_as_resolved": "10%"}, "Young's modulus": {"bar": "missed, with an error in a change of 20%, against a bar of 13% and 44% for predicting no change", "least_change_taken_as_resolved": "22%"}, "refractive index": {"bar": "missed, with an error in a change of 11%, against a bar of 3.5% and 22% for predicting no change", "least_change_taken_as_resolved": "13%"}, "mean bond length": {"bar": "missed, with an error in a change of 2.7% among films, against a bar of 2% and 22% for predicting no change", "least_change_taken_as_resolved": "4%"}, "mean coordination number": {"bar": "missed, with an error in a change of 13% (15% among films), against a bar of 10% and 69% for predicting no change", "least_change_taken_as_resolved": "17%"}}, "failed": {"Tauc gap, between like materials": "an error in a change of 29%, against a bar of 9% and 24% for predicting no change"}}, "atoms_in_the_cell": {"Ge": 30, "Se": 27, "Te": 43}, "density_g_per_cm3": 4.996, "youngs_modulus_gpa": 21.891, "mean_coordination": 2.58, "mean_bond_length_angstrom": 2.54, "formation_energy_ev_per_atom": -0.052, "static_dielectric_constant": 15.291, "refractive_index": 3.471, "tauc_gap_ev": 0.825, "bulk_modulus_gpa": 15.027, "shear_modulus_gpa": 8.706, "electronic_dielectric_constant": 10.551, "hse06_gap_between_levels_at_gamma_ev": 1.044, "failures": [], "structure_from_the_learned_potential": {"cubic_cell_side_angstrom": 14.79, "positions_angstrom": {"Ge": [[3.696, 7.279, 1.832], [9.756, 8.498, 6.819], [6.462, 9.233, 14.593], [1.246, 14.44, 12.474], [5.46, 3.339, 9.639], [14.465, 1.846, 0.146], [12.797, 6.582, 5.595], [14.425, 11.575, 13.962], [7.802, 12.345, 12.972], [0.687, 0.841, 8.788], [2.806, 0.05, 14.356], [7.751, 9.847, 3.761], [9.081, 5.147, 8.502], [4.624, 3.534, 13.771], [10.224, 4.04, 5.174], [12.801, 1.195, 1.92], [11.068, 10.548, 12.733], [8.575, 1.937, 2.775], [6.795, 13.355, 4.053], [3.143, 4.567, 3.528], [12.879, 4.518, 12.643], [5.551, 13.336, 10.0], [0.858, 8.196, 4.288], [2.53, 3.946, 7.232], [13.457, 9.835, 7.035], [2.748, 7.542, 5.817], [13.762, 0.216, 5.437], [3.584, 10.079, 8.752], [13.187, 7.785, 12.57], [7.19, 13.952, 7.032]], "Se": [[9.186, 11.191, 11.406], [12.269, 12.483, 13.432], [1.944, 1.868, 0.836], [13.749, 2.054, 3.909], [8.724, 13.076, 5.435], [8.317, 4.943, 6.258], [13.845, 4.125, 0.019], [1.991, 5.419, 1.684], [10.817, 7.632, 4.807], [12.303, 9.4, 11.073], [13.777, 7.518, 7.522], [13.953, 0.748, 12.881], [5.888, 11.301, 3.362], [12.254, 4.359, 6.375], [12.443, 13.241, 4.509], [7.289, 11.42, 0.289], [7.161, 12.245, 8.662], [5.292, 14.304, 5.634], [5.572, 12.363, 12.145], [2.199, 9.105, 2.57], [1.536, 3.816, 5.095], [14.162, 6.421, 3.66], [1.096, 12.09, 12.141], [4.411, 6.442, 4.423], [7.093, 5.12, 9.825], [2.307, 0.693, 10.584], [9.919, 7.355, 8.89]], "Te": [[12.078, 9.735, 1.869], [11.022, 10.684, 7.435], [13.272, 14.667, 9.74], [7.291, 8.932, 6.181], [4.129, 7.57, 11.771], [9.793, 1.461, 5.036], [11.936, 0.077, 7.322], [4.75, 2.617, 7.249], [0.369, 3.382, 8.575], [14.357, 10.411, 4.672], [8.11, 1.364, 8.021], [11.213, 3.685, 9.24], [10.549, 5.177, 2.822], [14.762, 11.207, 8.832], [4.777, 2.639, 2.838], [6.965, 7.99, 2.108], [2.847, 6.355, 8.108], [7.829, 7.925, 12.779], [11.215, 6.345, 13.521], [0.412, 12.812, 1.38], [1.302, 14.484, 6.475], [6.681, 1.059, 10.482], [12.062, 13.486, 1.933], [3.913, 9.313, 13.968], [3.643, 4.171, 11.201], [9.035, 14.541, 13.697], [10.796, 2.787, 11.827], [10.19, 0.012, 11.201], [10.016, 11.056, 3.379], [7.278, 3.462, 13.287], [10.215, 9.094, 14.736], [1.414, 9.169, 9.959], [14.592, 6.014, 11.286], [7.149, 4.139, 2.864], [14.572, 9.002, 14.487], [5.62, 8.946, 9.919], [3.194, 12.67, 9.112], [7.176, 14.742, 1.859], [5.039, 0.893, 13.432], [3.674, 9.94, 6.155], [10.62, 2.721, 1.213], [3.169, 12.678, 0.916], [7.678, 5.763, 14.667]]}}, "structure_relaxed_by_dft": {"cubic_cell_side_angstrom": 14.823, "positions_angstrom": {"Ge": [[3.765, 7.277, 1.794], [9.779, 8.482, 6.825], [6.514, 9.207, 14.62], [1.139, 14.372, 12.632], [5.466, 3.419, 9.657], [14.461, 1.907, 0.234], [12.863, 6.697, 5.56], [14.411, 11.441, 14.061], [7.836, 12.305, 12.988], [0.626, 0.927, 8.925], [2.766, 14.796, 14.434], [7.812, 9.94, 3.798], [9.106, 5.138, 8.474], [4.508, 3.525, 13.895], [10.337, 4.105, 5.206], [12.836, 1.281, 2.033], [11.054, 10.413, 12.867], [8.663, 2.021, 2.791], [6.845, 13.465, 4.002], [3.163, 4.638, 3.529], [13.217, 4.121, 12.205], [5.581, 13.451, 10.018], [0.948, 8.245, 4.253], [2.555, 4.039, 7.236], [13.516, 9.952, 6.993], [2.799, 7.637, 5.82], [13.79, 0.152, 5.566], [3.645, 10.235, 8.731], [13.188, 7.623, 12.546], [7.2, 14.075, 6.998]], "Se": [[9.211, 11.109, 11.457], [12.227, 12.353, 13.64], [1.881, 1.696, 1.004], [13.743, 2.045, 4.061], [8.742, 13.161, 5.42], [8.356, 4.977, 6.225], [13.72, 4.088, 14.731], [1.998, 5.432, 1.672], [10.831, 7.673, 4.772], [12.369, 9.398, 11.174], [13.873, 7.644, 7.486], [13.865, 0.543, 13.189], [5.932, 11.396, 3.373], [12.339, 4.503, 6.433], [12.434, 13.24, 4.606], [7.277, 11.424, 0.266], [7.14, 12.345, 8.613], [5.345, 14.479, 5.551], [5.623, 12.431, 12.148], [2.28, 9.136, 2.501], [1.572, 3.854, 5.096], [14.236, 6.501, 3.63], [1.036, 12.021, 12.226], [4.467, 6.494, 4.405], [7.152, 5.15, 9.87], [2.154, 0.771, 10.802], [10.027, 7.313, 8.879]], "Te": [[12.074, 9.799, 1.926], [11.025, 10.712, 7.308], [13.186, 0.135, 9.893], [7.315, 9.006, 6.231], [4.296, 7.561, 11.665], [9.898, 1.525, 5.064], [11.949, 14.697, 7.437], [4.768, 2.707, 7.245], [0.427, 3.485, 8.633], [14.509, 10.485, 4.649], [8.157, 1.413, 8.056], [11.142, 3.605, 9.261], [10.594, 5.235, 2.832], [14.701, 11.295, 8.891], [4.812, 2.723, 2.798], [6.923, 8.07, 2.197], [2.879, 6.451, 8.122], [7.954, 7.883, 12.84], [11.335, 5.901, 13.057], [0.467, 12.682, 1.412], [1.317, 14.585, 6.636], [6.688, 1.12, 10.495], [12.14, 13.585, 2.045], [3.953, 9.188, 13.903], [3.629, 4.191, 11.252], [9.171, 14.442, 13.694], [9.945, 2.525, 11.484], [9.985, 14.564, 11.036], [9.983, 11.25, 3.173], [7.162, 3.473, 13.526], [10.287, 8.875, 0.004], [1.458, 9.274, 9.875], [0.078, 6.164, 11.344], [7.162, 4.2, 2.957], [14.438, 8.857, 14.61], [5.711, 9.122, 9.858], [3.207, 12.807, 9.18], [7.277, 0.029, 1.809], [4.968, 0.89, 13.459], [3.719, 10.054, 6.125], [10.678, 2.868, 1.209], [3.204, 12.598, 0.915], [7.667, 5.813, 14.809]]}}, "run_times": ["melt and quench on a learned NEP in LAMMPS, and an anneal on PET-MAD-S 1.6, 6 runs (100 atoms): 646 to 679 s each on 4 vCPUs (Intel Xeon).", "r²SCAN+rVV10 relaxation in VASP, 6 runs (100 atoms): 598 to 6,154 s each on 16 vCPUs (AMD EPYC, Intel Xeon).", "r²SCAN response to a field in VASP, with no result, 2 runs: 130 to 9,387 s each on 16 vCPUs (AMD EPYC).", "r²SCAN+rVV10 elastic constants in VASP, 6 runs (100 atoms): 921 to 2,327 s each on 16 vCPUs (AMD EPYC, Intel Xeon).", "HSE06 levels in VASP, 4 runs (100 atoms): 189 to 289 s each on 16 vCPUs (AMD EPYC, Intel Xeon).", "r²SCAN optical spectrum in VASP, 4 runs (100 atoms): 493 to 733 s each on 16 vCPUs (AMD EPYC, Intel Xeon).", "r²SCAN response to a field in VASP, 2 runs (100 atoms): 1,831 to 3,934 s each on 16 vCPUs (AMD EPYC, Intel Xeon).", "r²SCAN+rVV10 force constants in VASP, 2 runs (100 atoms): 749 to 784 s each on 16 vCPUs (AMD EPYC, Intel Xeon)."]}